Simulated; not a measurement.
{"formula": "CdSbS2Cl", "space_group": "Pnma", "property": "large polarons", "method": {"name": "r²SCAN, by Fröhlich's model and Feynman's solution of it, from the band masses, the Born charges and the vibrations at Γ", "program": "dft", "known_error": "In our tests on six simple semiconductors and halides, the electrons' coupling lay within 20% of the value that follows from measurements in five (listed by Devreese, arXiv:cond-mat/0004497) and was half of it in CuCl (whose measured phonon we took from memory), and holes, edges of d or f bands and compounds of Pb, Bi or Po weren't tested."}, "notes": ["Spin–orbit coupling is left out. Where an edge is made of the levels of Sb, other than s levels, it can change that carrier's mass severalfold, and the other values change with the mass.", "Masses are in electron masses, at the polar phonons' energy from each band edge, and α is the Fröhlich coupling. The model leaves out short-range forces, which can trap a carrier whatever its α.", "Here k is in the reciprocal vectors of the cell that is given.", "The remaining notes are on the crystal's structure and ground state.", "The gap in r²SCAN is typically 20 to 30% too narrow, by our tests."], "structure": {"cell": {"a": 9.689, "b": 3.923, "c": 12.589}, "sites": [["Cd", "4c", -0.0029, 0.25, 0.2321], ["Sb", "4c", 0.316, 0.25, 0.9654], ["S", "4c", 0.0516, 0.25, 0.6104], ["S", "4c", 0.2392, 0.25, 0.3324], ["Cl", "4c", 0.431, 0.25, 0.6084]], "relaxed_in": "r²SCAN", "starting_structure": "a measured one from the Crystallography Open Database"}, "values": {"electron_frohlich_coupling": null, "electron_polaron_binding_meV": null, "electron_polaron_mass_m_e": null, "hole_frohlich_coupling": 3.57, "hole_polaron_binding_meV": 102, "hole_polaron_mass_m_e": 5.4, "mean_longitudinal_polar_phonon_meV": 27}, "ground_state": {"method": "r²SCAN", "program": "dft", "energy_above_hull_meV_per_atom": 0, "magnetic_order": "none"}, "notes_on_the_results": {"notes": ["ε∞ is 7.07 and ε₀ is 31.6, and 1/ε∞ − 1/ε₀, as a mean over directions, is 0.105. The longitudinal polar modes that screen most lie between 17 and 38 meV.", "Electrons, at a point near k = (0, 0, 0.22): the conductivity mass is 0.42, and α uses ⟨√m⟩² = 0.63. Summed over the polar modes, α is 1.90, and with a mean phonon of 26 meV the length √(ħ/2mω) is 15.2 Å. The polaron is bound by 51.7 meV, and its mass is 0.74. With the band's anisotropy, the coupling adds to the polaron's mass, to first order, as α = 2.83 would in a round band. By direction and band, the masses run from about 0.18 to 11 or more, so one mass stands for them only roughly. The band is no ellipsoid, and by a rough estimate its warping could change the polaron's mass by over a fifth. None of these numbers for the electrons counts as a value, since in some directions their band turns back short of the energy at which its mass is fitted, so that the fitted masses jump from one direction to the next.", "Holes, at a point near k = (0.33, 0, 0): the conductivity mass is 2.3, and α uses ⟨√m⟩² = 2.2. Summed over the polar modes, α is 3.57, and with a mean phonon of 27 meV the length √(ħ/2mω) is 7.9 Å. The polaron is bound by 102 meV, and its mass is 5.4. At 0.29 Å⁻¹ from this edge the band is still within 0.04 eV of it, where even the heaviest fitted mass would put it 0.11 eV away. So the band is flatter along that way than the model takes it to be, or has another valley there, and these carriers' values are rough.", "Each band within 0.12 eV of an edge is calculated out to 0.4 Å⁻¹ from it, and interpolated smoothly between the calculated directions. The conductivity mass is from the carriers' mean squared speed in those bands, by Boltzmann's weights. Their kT is set to two fifths of the phonons' energy, so that a parabolic band's current would be carried at that energy.", "For the coupling and the range of masses, a band is taken as a parabola in each direction, which understates α and the polaron's mass where it flattens further out. Where it doesn't reach the phonons' energy, the parabola is fitted where it comes nearest to that, and is rough. In the coupling, a split-off band counts by its Boltzmann factor at 300 K, or is left out if it's over 0.04 eV away and flat in some direction. A polaron's mass is the conductivity mass times the factor that Feynman's whole solution gives for the ellipsoid that best fits its band."]}, "run_times": {"this_property": ["r²SCAN DFPT Γ-point phonons, permittivity and Born charges with their ground state (20 atoms, 40 k-points, further k-points of its own for the field's response): 2.2 min on 16 vCPUs (AMD EPYC).", "r²SCAN single point with band energies, 2 runs (20 atoms, 20 k-points): 39 s (bands at 106 k-points) and 60 s (bands at 98 k-points) on 16 vCPUs (Intel Xeon).", "r²SCAN single point with band energies (20 atoms, 20 k-points, bands at 1 k-point): 14 s on 4 vCPUs (Intel Xeon).", "Together these used 62 vCPU-minutes."]}}